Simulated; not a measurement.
{"material": "HfO2 with Pr on 12.5% of the cation sites and compensating vacancies on 3.12% of the O sites, stress-free", "series": ["HfO2 with 4 X on cation sites and 2 anion vacancies, in a cell of 32 formula units, stress-free: the element X changes", "Fluorite oxides with 4 Pr on cation sites and 2 anion vacancies, in a cell of 32 formula units, stress-free: the host changes", "HfO2 with 2n Pr on cation sites and n anion vacancies, in a cell of 32 formula units, stress-free: the number n changes"], "method": "Plane-wave PAW DFT in our DFT code, with static nuclei, in a neutral periodic cell of 32 formula units, Hf28Pr4O62. Structures were searched with the learned potential PET-MAD, which also proposed the steps, and relaxed on r²SCAN+rVV10's forces at the k-point (¼, ¼, ¼). Values in r²SCAN, PBEsol and LDA are each relaxed again in that functional, on its own lattice, and HSE06's are single points on the r²SCAN+rVV10 structures. Energies, gaps and charges are taken on four k-points that include Γ, after a search for lower electronic states, which also tries spin in the main method, and in the others if the gap is narrow. A gap is between the last filled and the first empty level there, a defect's included. The smooth cutoff is centred at 570 eV, or 510 eV in HSE06. The cell's edges are free and its angles held, but for the monoclinic phase's own. The polar phase's long axis is a, its polar and spacer layers alternate along b, and its polar axis is c. Space groups are those of the pure oxides. Each phase was tested for a plateau by relaxing its atoms further, towards 0.001 eV/Å, and then its cell if they moved, and any fall of over 0.5 meV per formula unit was kept. The cations are in one fixed quasi-random arrangement. The 4f shell of Pr is held in the core. Coordinations are Hoppe's effective ones, with their weighted bond lengths. PET-MAD tried each compensating vacancy or guest anion on each site in turn, separately in each stress-free phase. With several such vacancies that reaches only a few of their arrangements, so a phase's lowest one may lie several to tens of meV per formula unit under the one that is given. The search for the tetragonal phase leans against forms in which Hf and Zr lose their eighth bond, and of two searches for a sevenfold phase, one that keeps it whole is preferred to one that half collapses. Two cells' levels are lined up by the mean electrostatic potential at their O atoms. There is no vibrational, surface or interface energy.", "known_errors": ["The checks against measurements give mean differences, for r²SCAN+rVV10 unless another method is named. Our marks were set beforehand. A value's is in brackets, and changes between compositions or stresses have to be within 50% of their size, with 80% going the right way.", "The polar phase's lattice constants, against measured ones of HfO2 with Ce, Y or Zr and of ZrO2: 0.6% off on 16 values (mark 1%). This met our marks.", "The HSE06 gap, against a film of Hf0.5Zr0.5O2: 6% too high on 1 value (mark 10%). This met our marks.", "The tetragonal phase's energy over the monoclinic's at 0 K, against the heats of that change in hot HfO2 and ZrO2: 28% too high on 2 values (mark 30%); the change is 98% off. This missed our marks.", "Whether the dopants with which one lab found a high remanent polarisation (Y, La, Sr, Ba, Nd, Sm and Er) favour polar over monoclinic HfO2, at 6.25%, more than those with a low one (Al, Ga, In, Mg, Co and Ni): 42 of 42 pairs go the right way. This met our marks. The order within either group wasn't tested.", "Which way HfO2's phases move with more Y, Sr, Ba, Mg or Ce, against experiment: 5 of 6 go the right way. This met our marks. The wrong one is Mg's.", "Other dopants weren't checked, nor the effects of vacancies or strain.", "VASP's r²SCAN+rVV10 differs by 6% on 23 energies (of 36 meV per formula unit on average).", "In undoped crystals, on 33 energies (of 47 meV per formula unit on average), the differences from the RPA are 6% for r²SCAN+rVV10, 33% for r²SCAN, 13% for PBEsol, 35% for LDA and 50% for HSE06.", "A doped cell's stress-free phases are searched twice, the second time harder. So a lower form may remain.", "Another quasi-random arrangement of the dopants changed 84 energies between phases by 24% on average, and 28 meV per formula unit at most."], "doubts": ["Some of these results are doubtful; see the notes after them."], "energy_over_the_polar_phase_meV_per_formula_unit": {"monoclinic (P2₁/c)": {"r²SCAN+rVV10": -8.8, "r²SCAN": -25.1, "PBEsol": -22.3, "LDA": -6.0, "HSE06": -32.2, "methods_agree_on_the_sign": "yes"}, "antipolar orthorhombic (Pbca)": {"r²SCAN+rVV10": -5.9, "r²SCAN": -3.9, "PBEsol": -1.5, "LDA": -0.5, "HSE06": 1.0, "methods_agree_on_the_sign": "too close to tell"}, "tetragonal (P4₂/nmc)": {"r²SCAN+rVV10": -10.7, "PBEsol": -11.1, "LDA": -21.0, "HSE06": -9.3, "methods_agree_on_the_sign": "yes among these, but there is no value in r²SCAN"}, "non-polar orthorhombic (Pbcn)": {"r²SCAN+rVV10": 65.4, "r²SCAN": 37.9, "HSE06": 33.4, "methods_agree_on_the_sign": "yes among these, but there is no value in PBEsol and LDA"}}, "lowest_of_these": {"r²SCAN+rVV10": "tetragonal or monoclinic (within 2 meV)", "r²SCAN": "monoclinic", "PBEsol": "monoclinic", "LDA": "tetragonal", "HSE06": "monoclinic"}, "r²SCAN+rVV10_over_the_polar_phase_in_two_other_quasi_random_arrangements_searched_once_meV_per_formula_unit": [{"monoclinic": 20.0, "antipolar": -2.4, "tetragonal": -21.8}, {"monoclinic": -13.6, "antipolar": -11.0, "tetragonal": -38.9}], "changes": {"from": "HfO2, stress-free", "the monoclinic (P2₁/c) phase's energy over the polar phase's, in meV per formula unit": {"r²SCAN+rVV10": 35.4, "r²SCAN": 36.6, "PBEsol": 38.5, "LDA": 43.6, "HSE06": 37.1, "methods_agree_on_the_sign": "yes"}, "the antipolar orthorhombic (Pbca) phase's energy over the polar phase's, in meV per formula unit": {"r²SCAN+rVV10": 13.9, "r²SCAN": 12.1, "PBEsol": 15.2, "LDA": 18.1, "HSE06": 14.4, "methods_agree_on_the_sign": "yes"}, "the tetragonal (P4₂/nmc) phase's energy over the polar phase's, in meV per formula unit": {"r²SCAN+rVV10": -92.0, "PBEsol": -86.4, "LDA": -89.3, "HSE06": -86.5, "methods_agree_on_the_sign": "yes among these, but there is no value in r²SCAN"}, "the non-polar orthorhombic (Pbcn) phase's energy over the polar phase's, in meV per formula unit": {"r²SCAN+rVV10": -0.5, "r²SCAN": 17.5, "HSE06": 37.5, "methods_agree_on_the_sign": "too close to tell among these, but there is no value in PBEsol and LDA"}, "the polar phase's gap, in eV": {"r²SCAN+rVV10": -0.55, "r²SCAN": -0.48, "PBEsol": -0.45, "LDA": -0.5, "HSE06": -0.57, "methods_agree_on_the_sign": "yes"}, "the polar phase's last filled and first empty levels, in eV": {"HSE06": [0.08, -0.49]}}, "phases": {"polar orthorhombic (Pca2₁)": {"search": "PET-MAD relaxed 227 starts, of which 190 kept this phase, and r²SCAN+rVV10 refined 18.", "r²SCAN+rVV10": {"a_b_c_A": [5.234, 5.095, 5.147], "volume_per_cation_site_A3": 34.31, "by_element": {"Pr": {"coordination": 7.3, "bond_A": 2.395, "bader_charge_e": 2.22}, "Hf": {"coordination": 6.5, "bond_A": 2.129, "bader_charge_e": 2.72}, "O": {"coordination": 3.3, "bond_A": 2.145, "bader_charge_e": -1.37}}, "mean_anion_shifts_from_fluorite_A": {"tetragonal_along_a": 0.263, "polar_along_c": 0.189, "antipolar_along_c": 0.182}, "rms_shift_from_the_pure_phase_A": 0.29}, "r²SCAN": {"a_b_c_A": [5.257, 5.105, 5.162]}, "PBEsol": {"a_b_c_A": [5.228, 5.092, 5.143]}, "LDA": {"a_b_c_A": [5.174, 5.052, 5.099]}, "gap_eV": {"r²SCAN+rVV10": 4.43, "r²SCAN": 4.5, "PBEsol": 3.93, "LDA": 3.87, "HSE06": 5.57}, "lowest_sites_found": [{"what": "anion vacancy", "bonded_sites": ["Hf", "Hf", "Hf"], "nearest_dopant_A": 3.5, "nearest_vacancy_A": 4.8}, {"what": "anion vacancy", "bonded_sites": ["Hf", "Hf", "Hf"], "nearest_dopant_A": 3.7, "nearest_vacancy_A": 4.8}]}, "monoclinic (P2₁/c)": {"search": "PET-MAD relaxed 203 starts, of which 163 kept this phase, and r²SCAN+rVV10 refined 18.", "r²SCAN+rVV10": {"a_b_c_A": [5.316, 5.165, 5.227], "angles_deg": [90.0, 90.0, 98.6], "volume_per_cation_site_A3": 35.48, "by_element": {"Pr": {"coordination": 6.6, "bond_A": 2.365, "bader_charge_e": 2.21}, "Hf": {"coordination": 6.5, "bond_A": 2.123, "bader_charge_e": 2.71}, "O": {"coordination": 3.3, "bond_A": 2.137, "bader_charge_e": -1.37}}}, "r²SCAN": {"a_b_c_A": [5.344, 5.186, 5.232], "angles_deg": [90.0, 90.0, 98.8]}, "PBEsol": {"a_b_c_A": [5.319, 5.169, 5.223], "angles_deg": [90.0, 90.0, 98.9]}, "LDA": {"a_b_c_A": [5.263, 5.122, 5.184], "angles_deg": [90.0, 90.0, 98.9]}, "gap_eV": {"r²SCAN+rVV10": 4.22, "r²SCAN": 4.26, "PBEsol": 3.73, "LDA": 3.7, "HSE06": 5.31}, "last_filled_and_first_empty_levels'_shifts_from_the_polar_phase_eV": {"HSE06": [-0.08, -0.35]}, "lowest_sites_found": [{"what": "anion vacancy", "bonded_sites": ["Hf", "Hf", "Pr"], "nearest_dopant_A": 2.1, "nearest_vacancy_A": 5.5}, {"what": "anion vacancy", "bonded_sites": ["Hf", "Hf", "Hf"], "nearest_dopant_A": 3.6, "nearest_vacancy_A": 5.5}]}, "antipolar orthorhombic (Pbca)": {"search": "PET-MAD relaxed 171 starts, of which 170 kept this phase, and r²SCAN+rVV10 refined 18.", "r²SCAN+rVV10": {"a_b_c_A": [5.243, 5.076, 5.141], "volume_per_cation_site_A3": 34.21, "by_element": {"Pr": {"coordination": 7.0, "bond_A": 2.388, "bader_charge_e": 2.22}, "Hf": {"coordination": 6.5, "bond_A": 2.125, "bader_charge_e": 2.72}, "O": {"coordination": 3.3, "bond_A": 2.139, "bader_charge_e": -1.37}}}, "r²SCAN": {"a_b_c_A": [5.258, 5.091, 5.156]}, "PBEsol": {"a_b_c_A": [5.235, 5.076, 5.137]}, "LDA": {"a_b_c_A": [5.168, 5.043, 5.096]}, "gap_eV": {"r²SCAN+rVV10": 4.47, "r²SCAN": 4.53, "PBEsol": 3.96, "LDA": 3.91, "HSE06": 5.61}, "last_filled_and_first_empty_levels'_shifts_from_the_polar_phase_eV": {"HSE06": [-0.07, -0.03]}, "lowest_sites_found": [{"what": "anion vacancy", "bonded_sites": ["Hf", "Hf", "Hf"], "nearest_dopant_A": 4.2, "nearest_vacancy_A": 2.9}, {"what": "anion vacancy", "bonded_sites": ["Hf", "Hf", "Hf", "Hf"], "nearest_dopant_A": 4.5, "nearest_vacancy_A": 2.9}]}, "tetragonal (P4₂/nmc)": {"search": "PET-MAD relaxed 203 starts, of which 162 kept this phase, and r²SCAN+rVV10 refined 18.", "r²SCAN+rVV10": {"a_b_c_A": [5.181, 5.123, 5.114], "volume_per_cation_site_A3": 33.94, "by_element": {"Pr": {"coordination": 7.6, "bond_A": 2.408, "bader_charge_e": 2.22}, "Hf": {"coordination": 6.7, "bond_A": 2.141, "bader_charge_e": 2.73}, "O": {"coordination": 3.4, "bond_A": 2.158, "bader_charge_e": -1.38}}, "rms_shift_from_the_pure_phase_A": 0.29, "share_of_Hf_and_Zr_with_eight_bonds_of_those_that_vacancies_allow": 0.57}, "PBEsol": {"a_b_c_A": [5.167, 5.121, 5.112]}, "LDA": {"a_b_c_A": [5.107, 5.076, 5.072]}, "gap_eV": {"r²SCAN+rVV10": 4.62, "PBEsol": 4.11, "LDA": 4.11, "HSE06": 5.77}, "last_filled_and_first_empty_levels'_shifts_from_the_polar_phase_eV": {"HSE06": [-0.1, 0.1]}, "lowest_sites_found": [{"what": "anion vacancy", "bonded_sites": ["Hf", "Hf", "Hf", "Hf"], "nearest_dopant_A": 4.0, "nearest_vacancy_A": 6.1}, {"what": "anion vacancy", "bonded_sites": ["Hf", "Hf", "Hf", "Hf"], "nearest_dopant_A": 4.0, "nearest_vacancy_A": 6.1}]}, "non-polar orthorhombic (Pbcn)": {"search": "PET-MAD relaxed 275 starts, of which 178 kept this phase, and r²SCAN+rVV10 refined 18.", "r²SCAN+rVV10": {"a_b_c_A": [5.51, 5.058, 5.177], "volume_per_cation_site_A3": 36.07, "by_element": {"Pr": {"coordination": 6.5, "bond_A": 2.37, "bader_charge_e": 2.22}, "Hf": {"coordination": 5.8, "bond_A": 2.089, "bader_charge_e": 2.72}, "O": {"coordination": 2.9, "bond_A": 2.106, "bader_charge_e": -1.37}}}, "r²SCAN": {"a_b_c_A": [5.631, 5.034, 5.224]}, "gap_eV": {"r²SCAN+rVV10": 4.06, "r²SCAN": 4.12, "HSE06": 5.19}, "last_filled_and_first_empty_levels'_shifts_from_the_polar_phase_eV": {"HSE06": [-0.25, -0.63]}, "lowest_sites_found": [{"what": "anion vacancy", "bonded_sites": ["Hf", "Hf", "Pr"], "nearest_dopant_A": 2.0, "nearest_vacancy_A": 5.3}, {"what": "anion vacancy", "bonded_sites": ["Hf", "Pr", "Pr"], "nearest_dopant_A": 2.0, "nearest_vacancy_A": 5.3}]}}, "r²SCAN+rVV10_structure_of_the_polar_phase": {"cell_A": [[10.468, 0.0, 0.0], [0.0, 10.189, 0.0], [0.0, 0.0, 10.295]], "fractional_positions": {"Pr": "0.0011 0.9917 0.0003; 0.2471 0.5086 0.2641; 0.4981 0.5016 0.5082; 0.4992 0.7576 0.7507", "Hf": "0.0168 0.0085 0.4886; 0.9863 0.2424 0.2477; 0.9859 0.2416 0.7534; 0.0176 0.5042 0.0077; 0.0083 0.5074 0.5117; 0.9815 0.7373 0.2541; 0.0053 0.7362 0.7583; 0.2349 0.0064 0.2461; 0.2323 0.0073 0.7421; 0.2629 0.2360 0.9943; 0.2654 0.2392 0.4981; 0.2370 0.5042 0.7541; 0.2691 0.7351 0.0032; 0.2421 0.7518 0.5183; 0.5101 0.0106 0.9914; 0.5289 0.0251 0.5029; 0.4790 0.2369 0.2369; 0.4867 0.2457 0.7514; 0.5152 0.5018 0.9987; 0.4992 0.7506 0.2388; 0.7314 0.0108 0.2386; 0.7427 0.0146 0.7602; 0.7663 0.2509 0.0064; 0.7727 0.2448 0.4944; 0.7332 0.5059 0.2498; 0.7424 0.5075 0.7529; 0.7585 0.7368 0.9912; 0.7429 0.7408 0.4854", "O": "0.1345 0.1428 0.1237; 0.1218 0.1502 0.3721; 0.1352 0.1358 0.6194; 0.1201 0.1397 0.8632; 0.0661 0.4048 0.1755; 0.1779 0.4134 0.4596; 0.0656 0.4088 0.6894; 0.1825 0.4023 0.9299; 0.1263 0.6559 0.1263; 0.0990 0.6509 0.3923; 0.1308 0.6335 0.6346; 0.1183 0.6311 0.8818; 0.0710 0.9035 0.1970; 0.1812 0.9130 0.4188; 0.0818 0.8853 0.6429; 0.1641 0.8731 0.8828; 0.3823 0.0993 0.1171; 0.3783 0.0835 0.3713; 0.3945 0.1254 0.6163; 0.3626 0.1037 0.8636; 0.3264 0.3310 0.1563; 0.4080 0.3332 0.3951; 0.3279 0.3503 0.6672; 0.4341 0.3352 0.9238; 0.3995 0.6166 0.1248; 0.3708 0.6857 0.3868; 0.3602 0.6214 0.6372; 0.3658 0.5984 0.8870; 0.3254 0.8465 0.1753; 0.3511 0.8857 0.6259; 0.4077 0.8560 0.9303; 0.6309 0.1432 0.1194; 0.6231 0.1402 0.3715; 0.6374 0.1474 0.6224; 0.6154 0.1364 0.8680; 0.5693 0.4053 0.1725; 0.6849 0.3951 0.4154; 0.5793 0.4064 0.6981; 0.6857 0.4075 0.9295; 0.6391 0.6448 0.1231; 0.6169 0.6395 0.3654; 0.6508 0.6327 0.6228; 0.6253 0.6303 0.8813; 0.5799 0.9053 0.1453; 0.6244 0.8835 0.3805; 0.6518 0.8944 0.6222; 0.6545 0.8932 0.8984; 0.8734 0.1172 0.1335; 0.8663 0.1049 0.3752; 0.8903 0.0945 0.6301; 0.8568 0.1279 0.8752; 0.8225 0.3479 0.1744; 0.9372 0.3404 0.4246; 0.8273 0.3494 0.6639; 0.9323 0.3466 0.9247; 0.8813 0.6096 0.1273; 0.8585 0.6043 0.3787; 0.8864 0.6384 0.6292; 0.8750 0.6122 0.8811; 0.8303 0.8571 0.1399; 0.9006 0.8531 0.4210; 0.8799 0.8669 0.8366"}}, "notes_on_the_results": {"doubts": ["The cell that is listed as the polar phase is strongly distorted, and lies 34% of the way to the tetragonal phase. The other energies count from it.", "The cell that is listed as tetragonal is so only on average. It has distorted with the cell's own period, and only 57% of the Hf and Zr that could have eight bonds keep them. An undistorted tetragonal phase would lie higher.", "In r²SCAN, the tetragonal phase distorted past our own limits for counting it as that phase. It ended 0.42 Å rms from the pure tetragonal phase, with 8 atoms over 0.7 Å from its sites, and 32% of the way to the antipolar phase.", "In PBEsol, the Pbcn phase relaxed to a structure nearer to the polar phase. It ended 0.20 Å rms from the pure polar phase, with 1 atom over 0.7 Å from its sites, and 22% of the way to the tetragonal phase.", "In LDA, the Pbcn phase relaxed to a structure nearer to the tetragonal phase. It ended 0.37 Å rms from the pure tetragonal phase, with 6 atoms over 0.7 Å from its sites, and 21% of the way to the antipolar phase."]}, "run_times": ["one phase's search with PET-MAD, and its r²SCAN+rVV10 relaxations in our DFT code, 20 runs (94 atoms): 772 to 6,712 s each on 8 vCPUs (AMD EPYC, AMD EPYC 9755, Intel Xeon).", "tighter r²SCAN+rVV10 relaxations of the phases in our DFT code, 13 runs (94 atoms): 70 to 182 s each on 8 vCPUs (AMD EPYC 9755).", "r²SCAN+rVV10 single points in our DFT code, with a search for lower electronic states and Bader charges (94 atoms): 2,076 s on 8 vCPUs (AMD EPYC 9755).", "the phases, bands and saddle relaxed again in r²SCAN, in our DFT code, with steps from PET-MAD (94 atoms): 1,517 s on 8 vCPUs (AMD EPYC 9755).", "tighter r²SCAN relaxations of the phases in our DFT code (94 atoms): 316 s on 8 vCPUs (AMD EPYC 9755).", "r²SCAN single points in our DFT code, with a search for lower electronic states (94 atoms): 800 s on 8 vCPUs (AMD EPYC 9755).", "the phases, bands and saddle relaxed again in PBEsol, in our DFT code, with steps from PET-MAD (94 atoms): 954 s on 8 vCPUs (AMD EPYC 9755).", "tighter PBEsol relaxations of the phases in our DFT code (94 atoms): 282 s on 8 vCPUs (AMD EPYC 9755).", "PBEsol single points in our DFT code, with a search for lower electronic states (94 atoms): 388 s on 8 vCPUs (AMD EPYC 9755).", "the phases, bands and saddle relaxed again in LDA, in our DFT code, with steps from PET-MAD (94 atoms): 787 s on 8 vCPUs (AMD EPYC 9755).", "tighter LDA relaxations of the phases in our DFT code (94 atoms): 276 s on 8 vCPUs (AMD EPYC 9755).", "LDA single points in our DFT code, with a search for lower electronic states (94 atoms): 370 s on 8 vCPUs (AMD EPYC 9755).", "HSE06 single points in our DFT code, with a search for lower electronic states (94 atoms): 75 s on one H100.", "r²SCAN+rVV10 single points in our DFT code, with a search for lower electronic states, 2 runs (94 atoms): 309 to 314 s each on 8 vCPUs (AMD EPYC 9755)."]}